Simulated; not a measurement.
{"material": "ZrO2 with Sc on 6.25% of the cation sites and compensating vacancies on 1.56% of the O sites, as a (001) film at -3% biaxial strain", "series": ["Fluorite oxides with 2 Sc on cation sites and 1 anion vacancy, in a cell of 32 formula units, as a (001) film at -3% strain: the host changes", "ZrO2 with 2 X on cation sites and 1 anion vacancy, in a cell of 32 formula units, as a (001) film at -3% strain: the element X changes", "ZrO2 with 2 Sc on cation sites and 1 anion vacancy, in a cell of 32 formula units, as a (001) film: the strain changes"], "method": "Plane-wave PAW DFT in our DFT code, with static nuclei, in a neutral periodic cell of 32 formula units, Zr30Sc2O63. Structures were searched with the learned potential PET-MAD, which also proposed the steps, and relaxed on r²SCAN+rVV10's forces at the k-point (¼, ¼, ¼). Values in r²SCAN, PBEsol and LDA are each relaxed again in that functional, on its own lattice, and HSE06's are single points on the r²SCAN+rVV10 structures. Energies, gaps and charges are taken on four k-points that include Γ, after a search for lower electronic states, which also tries spin in the main method, and in the others if the gap is narrow. A gap is between the last filled and the first empty level there, a defect's included. The smooth cutoff is centred at 570 eV, or 510 eV in HSE06. The film is a bulk cell with no surfaces, whose plane is held at this strain from the same composition's stress-free polar phase (positive is tensile). It can stretch and shear out of that plane. The polar phase's long axis is a, its polar and spacer layers alternate along b, and its polar axis is c. Space groups are those of the pure oxides. Each phase was tested for a plateau by relaxing its atoms further, towards 0.001 eV/Å, and then its cell if they moved, and any fall of over 0.5 meV per formula unit was kept. The cations are in one fixed quasi-random arrangement. Coordinations are Hoppe's effective ones, with their weighted bond lengths. PET-MAD tried each compensating vacancy or guest anion on each site in turn, separately in each stress-free phase. The search for the tetragonal phase leans against forms in which Hf and Zr lose their eighth bond, and of two searches for a sevenfold phase, one that keeps it whole is preferred to one that half collapses. Each rival phase is clamped to the same plane, in the lowest of the orientations that fit it best. The polar phase has the film's named orientation, and is listed again in its own lowest one, which is the fair match for its rivals. Lattices are in the first one's axes. The orientations that are tried follow the pure phase's shape and symmetry, so with dopants or vacancies an untried one can lie lower. The other methods keep the main one's orientations, which needn't be their lowest, as the functionals differ in how far they favour a denser one. A phase that wasn't found may last in an orientation that fits less well. Two cells' levels are lined up by the mean electrostatic potential at their O atoms. There is no vibrational, surface or interface energy.", "known_errors": ["The checks against measurements give mean differences, for r²SCAN+rVV10 unless another method is named. Our marks were set beforehand. A value's is in brackets, and changes between compositions or stresses have to be within 50% of their size, with 80% going the right way.", "The polar phase's lattice constants, against measured ones of HfO2 with Ce, Y or Zr and of ZrO2: 0.6% off on 16 values (mark 1%). This met our marks.", "The HSE06 gap, against a film of Hf0.5Zr0.5O2: 6% too high on 1 value (mark 10%). This met our marks.", "The tetragonal phase's energy over the monoclinic's at 0 K, against the heats of that change in hot HfO2 and ZrO2: 28% too high on 2 values (mark 30%); the change is 98% off. This missed our marks.", "Whether the dopants with which one lab found a high remanent polarisation (Y, La, Sr, Ba, Nd, Sm and Er) favour polar over monoclinic HfO2, at 6.25%, more than those with a low one (Al, Ga, In, Mg, Co and Ni): 42 of 42 pairs go the right way. This met our marks. The order within either group wasn't tested.", "Which way HfO2's phases move with more Y, Sr, Ba, Mg or Ce, against experiment: 5 of 6 go the right way. This met our marks. The wrong one is Mg's.", "Other dopants weren't checked, nor the effects of vacancies or strain.", "VASP's r²SCAN+rVV10 differs by 6% on 23 energies (of 36 meV per formula unit on average).", "In undoped crystals, on 33 energies (of 47 meV per formula unit on average), the differences from the RPA are 6% for r²SCAN+rVV10, 33% for r²SCAN, 13% for PBEsol, 35% for LDA and 50% for HSE06.", "A doped cell's stress-free phases are searched twice, the second time harder. So a lower form may remain.", "Another quasi-random arrangement of the dopants changed 84 energies between phases by 24% on average, and 28 meV per formula unit at most."], "energy_over_the_polar_phase_meV_per_formula_unit": {"monoclinic (P2₁/c)": {"r²SCAN+rVV10": -24.2, "r²SCAN": -39.3, "PBEsol": -38.5, "LDA": -24.3, "HSE06": -46.5, "methods_agree_on_the_sign": "yes"}, "antipolar orthorhombic (Pbca)": {"r²SCAN+rVV10": -83.2, "r²SCAN": -76.9, "PBEsol": -77.2, "LDA": -82.8, "HSE06": -71.5, "methods_agree_on_the_sign": "yes"}, "tetragonal (P4₂/nmc)": {"r²SCAN+rVV10": -27.4, "r²SCAN": -20.6, "PBEsol": -26.4, "LDA": -48.4, "HSE06": -20.6, "methods_agree_on_the_sign": "yes"}, "best-oriented polar": {"r²SCAN+rVV10": -61.6, "r²SCAN": -59.2, "PBEsol": -58.6, "LDA": -61.8, "HSE06": -56.8, "methods_agree_on_the_sign": "yes"}}, "lowest_of_these": {"r²SCAN+rVV10": "antipolar", "r²SCAN": "antipolar", "PBEsol": "antipolar", "LDA": "antipolar", "HSE06": "antipolar"}, "changes": {"from": "ZrO2 with Sc on 6.25% of the cation sites and compensating vacancies on 1.56% of the O sites, as a (001) film at 0% biaxial strain", "the monoclinic (P2₁/c) phase's energy over that of the polar phase in the film's named orientation, in meV per formula unit": {"r²SCAN+rVV10": 5.6, "r²SCAN": 3.6, "PBEsol": 7.5, "LDA": 10.0, "HSE06": 6.7, "methods_agree_on_the_sign": "yes"}, "the antipolar orthorhombic (Pbca) phase's energy over that of the polar phase in the film's named orientation, in meV per formula unit": {"r²SCAN+rVV10": -74.3, "r²SCAN": -71.8, "PBEsol": -70.4, "LDA": -73.8, "HSE06": -68.7, "methods_agree_on_the_sign": "yes"}, "the tetragonal (P4₂/nmc) phase's energy over that of the polar phase in the film's named orientation, in meV per formula unit": {"r²SCAN+rVV10": -45.3, "r²SCAN": -42.7, "PBEsol": -45.7, "LDA": -54.6, "HSE06": -45.3, "methods_agree_on_the_sign": "yes"}, "the best-oriented polar phase's energy over that of the polar phase in the film's named orientation, in meV per formula unit": {"r²SCAN+rVV10": -61.6, "r²SCAN": -59.2, "PBEsol": -58.6, "LDA": -61.8, "HSE06": -56.8, "methods_agree_on_the_sign": "yes"}, "the polar phase's gap, in eV": {"r²SCAN+rVV10": -0.04, "r²SCAN": -0.04, "PBEsol": -0.05, "LDA": -0.04, "HSE06": -0.04, "methods_agree_on_the_sign": "yes"}, "the polar phase's last filled and first empty levels, in eV": {"HSE06": [0.1, 0.06]}}, "phases": {"polar orthorhombic (Pca2₁)": {"search": "PET-MAD relaxed 17 starts, of which 17 kept this phase, and r²SCAN+rVV10 refined 1.", "r²SCAN+rVV10": {"a_b_c_A": [5.102, 4.908, 5.2], "angles_deg": [89.9, 89.7, 90.0], "volume_per_cation_site_A3": 32.56, "by_element": {"Sc": {"coordination": 6.3, "bond_A": 2.112, "bader_charge_e": 2.1}, "Zr": {"coordination": 6.7, "bond_A": 2.119, "bader_charge_e": 2.68}, "O": {"coordination": 3.4, "bond_A": 2.117, "bader_charge_e": -1.34}}, "mean_anion_shifts_from_fluorite_A": {"tetragonal_along_a": 0.326, "polar_along_c": 0.294, "antipolar_along_c": 0.292}, "mean_stress_in_the_plane_GPa": -14.8, "rms_shift_from_the_pure_phase_A": 0.09}, "r²SCAN": {"a_b_c_A": [5.118, 4.919, 5.21], "angles_deg": [89.9, 89.7, 90.0]}, "PBEsol": {"a_b_c_A": [5.089, 4.898, 5.189], "angles_deg": [89.9, 89.7, 90.0]}, "LDA": {"a_b_c_A": [5.045, 4.865, 5.153], "angles_deg": [90.0, 89.7, 90.0]}, "gap_eV": {"r²SCAN+rVV10": 3.75, "r²SCAN": 3.82, "PBEsol": 3.35, "LDA": 3.33, "HSE06": 4.88}, "lowest_sites_found": [{"what": "anion vacancy", "bonded_sites": ["Sc", "Zr", "Zr"], "nearest_dopant_A": 2.0}]}, "monoclinic (P2₁/c)": {"search": "PET-MAD relaxed 20 starts, of which 20 kept this phase, and r²SCAN+rVV10 refined 4.", "r²SCAN+rVV10": {"a_b_c_A": [5.102, 4.908, 5.413], "angles_deg": [97.6, 90.0, 90.0], "volume_per_cation_site_A3": 33.6, "by_element": {"Sc": {"coordination": 6.1, "bond_A": 2.1, "bader_charge_e": 2.1}, "Zr": {"coordination": 6.5, "bond_A": 2.111, "bader_charge_e": 2.67}, "O": {"coordination": 3.4, "bond_A": 2.11, "bader_charge_e": -1.34}}, "mean_stress_in_the_plane_GPa": -14.0}, "r²SCAN": {"a_b_c_A": [5.118, 4.919, 5.447], "angles_deg": [97.7, 90.0, 90.0]}, "PBEsol": {"a_b_c_A": [5.089, 4.898, 5.418], "angles_deg": [97.9, 90.0, 90.0]}, "LDA": {"a_b_c_A": [5.045, 4.865, 5.371], "angles_deg": [98.0, 90.0, 90.0]}, "gap_eV": {"r²SCAN+rVV10": 3.94, "r²SCAN": 3.99, "PBEsol": 3.51, "LDA": 3.47, "HSE06": 5.08}, "last_filled_and_first_empty_levels'_shifts_from_the_polar_phase_eV": {"HSE06": [-0.19, 0.01]}, "lowest_sites_found": [{"what": "anion vacancy", "bonded_sites": ["Sc", "Zr", "Zr"], "nearest_dopant_A": 2.0}]}, "antipolar orthorhombic (Pbca)": {"search": "PET-MAD relaxed 17 starts, of which 17 kept this phase, and r²SCAN+rVV10 refined 1.", "r²SCAN+rVV10": {"a_b_c_A": [5.102, 4.908, 5.302], "angles_deg": [90.3, 89.8, 90.0], "volume_per_cation_site_A3": 33.2, "by_element": {"Sc": {"coordination": 6.3, "bond_A": 2.136, "bader_charge_e": 2.11}, "Zr": {"coordination": 6.7, "bond_A": 2.138, "bader_charge_e": 2.68}, "O": {"coordination": 3.4, "bond_A": 2.136, "bader_charge_e": -1.34}}, "mean_stress_in_the_plane_GPa": -4.0}, "r²SCAN": {"a_b_c_A": [5.118, 4.919, 5.311], "angles_deg": [90.3, 89.8, 90.0]}, "PBEsol": {"a_b_c_A": [5.089, 4.898, 5.29], "angles_deg": [90.3, 89.8, 90.0]}, "LDA": {"a_b_c_A": [5.045, 4.865, 5.253], "angles_deg": [90.3, 89.8, 90.0]}, "gap_eV": {"r²SCAN+rVV10": 3.85, "r²SCAN": 3.93, "PBEsol": 3.48, "LDA": 3.43, "HSE06": 5.0}, "last_filled_and_first_empty_levels'_shifts_from_the_polar_phase_eV": {"HSE06": [-0.24, -0.12]}, "lowest_sites_found": [{"what": "anion vacancy", "bonded_sites": ["Sc", "Zr", "Zr"], "nearest_dopant_A": 2.0}]}, "tetragonal (P4₂/nmc)": {"search": "PET-MAD relaxed 18 starts, of which 18 kept this phase, and r²SCAN+rVV10 refined 1.", "r²SCAN+rVV10": {"a_b_c_A": [5.102, 4.908, 5.219], "volume_per_cation_site_A3": 32.68, "by_element": {"Sc": {"coordination": 6.1, "bond_A": 2.124, "bader_charge_e": 2.12}, "Zr": {"coordination": 6.7, "bond_A": 2.141, "bader_charge_e": 2.69}, "O": {"coordination": 3.4, "bond_A": 2.141, "bader_charge_e": -1.35}}, "mean_stress_in_the_plane_GPa": -8.6, "rms_shift_from_the_pure_phase_A": 0.09, "share_of_Hf_and_Zr_with_eight_bonds_of_those_that_vacancies_allow": 1}, "r²SCAN": {"a_b_c_A": [5.118, 4.919, 5.243]}, "PBEsol": {"a_b_c_A": [5.089, 4.898, 5.196]}, "LDA": {"a_b_c_A": [5.045, 4.865, 5.131]}, "gap_eV": {"r²SCAN+rVV10": 4.34, "r²SCAN": 4.37, "PBEsol": 3.89, "LDA": 3.85, "HSE06": 5.47}, "last_filled_and_first_empty_levels'_shifts_from_the_polar_phase_eV": {"HSE06": [-0.11, 0.48]}, "lowest_sites_found": [{"what": "anion vacancy", "bonded_sites": ["Sc", "Zr", "Zr", "Zr"], "nearest_dopant_A": 2.0}]}, "best-oriented polar": {"search": "PET-MAD relaxed 18 starts, of which 18 kept this phase, and r²SCAN+rVV10 refined 1.", "r²SCAN+rVV10": {"a_b_c_A": [5.102, 4.908, 5.323], "angles_deg": [90.3, 89.8, 90.0], "volume_per_cation_site_A3": 33.33, "by_element": {"Sc": {"coordination": 6.2, "bond_A": 2.129, "bader_charge_e": 2.11}, "Zr": {"coordination": 6.7, "bond_A": 2.134, "bader_charge_e": 2.68}, "O": {"coordination": 3.4, "bond_A": 2.132, "bader_charge_e": -1.34}}, "mean_stress_in_the_plane_GPa": -5.4}, "r²SCAN": {"a_b_c_A": [5.118, 4.919, 5.337], "angles_deg": [90.3, 89.7, 90.0]}, "PBEsol": {"a_b_c_A": [5.089, 4.898, 5.31], "angles_deg": [90.3, 89.7, 90.0]}, "LDA": {"a_b_c_A": [5.045, 4.865, 5.269], "angles_deg": [90.3, 89.8, 90.0]}, "gap_eV": {"r²SCAN+rVV10": 3.81, "r²SCAN": 3.89, "PBEsol": 3.44, "LDA": 3.39, "HSE06": 4.96}, "last_filled_and_first_empty_levels'_shifts_from_the_polar_phase_eV": {"HSE06": [-0.16, -0.09]}}, "non-polar orthorhombic (Pbcn)": {"not_found": "It wasn't found without stress, so it wasn't tried as a film."}}, "r²SCAN+rVV10_structure_of_the_polar_phase": {"cell_A": [[10.205, 0.0, 0.0], [0.0, 9.816, 0.0], [0.047, 0.015, 10.399]], "fractional_positions": {"Sc": "0.0157 0.0065 0.0018; 0.2262 0.5276 0.2588", "Zr": "0.0173 0.0100 0.4970; 0.9870 0.2400 0.2446; 0.9831 0.2385 0.7490; 0.0195 0.5094 0.0009; 0.0162 0.5097 0.5002; 0.9829 0.7418 0.2487; 0.9828 0.7415 0.7522; 0.2341 0.0126 0.2494; 0.2310 0.0069 0.7486; 0.2558 0.2343 0.9857; 0.2652 0.2417 0.5007; 0.2329 0.5103 0.7469; 0.2638 0.7410 0.9984; 0.2658 0.7416 0.5009; 0.5141 0.0105 0.0058; 0.5164 0.0062 0.5037; 0.5000 0.2354 0.2614; 0.4846 0.2396 0.7512; 0.5127 0.5100 0.9980; 0.5147 0.5122 0.4981; 0.4813 0.7382 0.2481; 0.4842 0.7396 0.7505; 0.7396 0.0070 0.2498; 0.7343 0.0098 0.7527; 0.7690 0.2379 0.9987; 0.7698 0.2404 0.5009; 0.7320 0.5112 0.2486; 0.7336 0.5095 0.7502; 0.7678 0.7397 0.9978; 0.7668 0.7396 0.5006", "O": "0.1339 0.1449 0.1214; 0.1223 0.1520 0.3726; 0.1293 0.1470 0.6228; 0.1185 0.1455 0.8696; 0.0953 0.3996 0.1728; 0.1861 0.4151 0.4349; 0.0639 0.4118 0.6809; 0.1856 0.4114 0.9255; 0.1255 0.6534 0.1252; 0.1184 0.6515 0.3757; 0.1298 0.6481 0.6251; 0.1190 0.6452 0.8747; 0.0628 0.9170 0.1937; 0.1893 0.9166 0.4336; 0.0637 0.9113 0.6784; 0.1837 0.9103 0.9290; 0.3782 0.1383 0.1308; 0.3729 0.1032 0.3766; 0.3806 0.1031 0.6264; 0.3683 0.0984 0.8764; 0.4302 0.3424 0.4224; 0.3147 0.3363 0.6828; 0.4297 0.3374 0.9350; 0.3740 0.5967 0.1258; 0.3694 0.6066 0.3758; 0.3804 0.6023 0.6244; 0.3687 0.6034 0.8736; 0.3178 0.8448 0.1753; 0.4370 0.8371 0.4327; 0.3149 0.8359 0.6829; 0.4373 0.8371 0.9355; 0.6362 0.1469 0.1288; 0.6249 0.1433 0.3799; 0.6314 0.1481 0.6274; 0.6165 0.1469 0.8789; 0.5526 0.4115 0.1824; 0.6806 0.4076 0.4268; 0.5636 0.4117 0.6804; 0.6828 0.4106 0.9325; 0.6269 0.6470 0.1245; 0.6193 0.6480 0.3742; 0.6296 0.6466 0.6242; 0.6201 0.6477 0.8743; 0.5599 0.9193 0.1900; 0.6883 0.9126 0.4362; 0.5631 0.9134 0.6855; 0.6826 0.9147 0.9389; 0.8824 0.1027 0.1250; 0.8725 0.1032 0.3740; 0.8805 0.1008 0.6240; 0.8680 0.1038 0.8734; 0.8192 0.3414 0.1814; 0.9359 0.3388 0.4289; 0.8146 0.3378 0.6806; 0.9370 0.3374 0.9329; 0.8801 0.5990 0.1251; 0.8680 0.6008 0.3742; 0.8801 0.6026 0.6258; 0.8698 0.5989 0.8754; 0.8104 0.8326 0.1834; 0.9364 0.8361 0.4348; 0.8114 0.8355 0.6863; 0.9331 0.8364 0.9322"}}, "run_times": ["one phase's search with PET-MAD, and its r²SCAN+rVV10 relaxations in our DFT code, 10 runs (95 atoms): 505 to 3,113 s each on 4 vCPUs (AMD EPYC).", "tighter r²SCAN+rVV10 relaxations of the phases in our DFT code, 6 runs (95 atoms): 47 to 168 s each on 8 vCPUs (AMD EPYC, Intel Xeon).", "one phase's r²SCAN+rVV10 relaxations in our DFT code as a clamped film, with starts and steps from PET-MAD, 5 runs (95 atoms): 130 to 350 s each on 8 vCPUs (AMD EPYC, Intel Xeon).", "r²SCAN+rVV10 single points in our DFT code, with a search for lower electronic states and Bader charges (95 atoms): 2,607 s on 8 vCPUs (Intel Xeon).", "the phases, bands and saddle relaxed again in r²SCAN, in our DFT code, with steps from PET-MAD (95 atoms): 4,723 s on 8 vCPUs (Intel Xeon).", "tighter r²SCAN relaxations of the phases in our DFT code (95 atoms): 823 s on 8 vCPUs (Intel Xeon).", "r²SCAN single points in our DFT code, with a search for lower electronic states (95 atoms): 747 s on 8 vCPUs (AMD EPYC 9755).", "the phases, bands and saddle relaxed again in PBEsol, in our DFT code, with steps from PET-MAD (95 atoms): 1,831 s on 8 vCPUs (Intel Xeon).", "tighter PBEsol relaxations of the phases in our DFT code (95 atoms): 463 s on 8 vCPUs (Intel Xeon).", "PBEsol single points in our DFT code, with a search for lower electronic states (95 atoms): 316 s on 8 vCPUs (Intel Xeon).", "the phases, bands and saddle relaxed again in LDA, in our DFT code, with steps from PET-MAD (95 atoms): 2,146 s on 8 vCPUs (Intel Xeon).", "tighter LDA relaxations of the phases in our DFT code (95 atoms): 186 s on 8 vCPUs (AMD EPYC).", "LDA single points in our DFT code, with a search for lower electronic states (95 atoms): 190 s on 8 vCPUs (Intel Xeon).", "HSE06 single points in our DFT code, with a search for lower electronic states (95 atoms): 5,357 s on 16 vCPUs (Intel Xeon)."]}